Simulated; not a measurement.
{"formula": "CdOH", "space_group": "C2/m", "property": "orbital make-up of the electronic states", "method": {"name": "r²SCAN+rVV10, with Löwdin's projections of the states", "program": "our DFT code", "known_error": "In our tests on 61 crystals, our DFT code and VASP agreed within 0.05 eV on a centre and 1 point on a share nine times in ten, but another choice of orbitals often changes a share by 10 to 60% of itself, and typically moves a centre by 0.1 eV, or by 0.3 for an early metal's d and 0.7 for a metal's p."}, "notes": ["Our DFT code projects the states on free atoms' orbitals, made orthogonal by Löwdin's method, and our own script averages over energy, so counts and shares are approximate.", "A shell's centre is the mean energy of the middle 80% of its filled states, over all its element's atoms, and its marks are the means around their 10% and 90% points. Its count includes its share of the bonds, so a formally empty shell has one too.", "What a shell has below the lowest energy that is counted, as in the 2s bands of N, O and F, is left out, so its count can be short.", "In our tests against measurement (in arXiv:1505.05245 and arXiv:2007.11150), r²SCAN put the d states of Zn and Cd 1.6 to 3.2 eV too high.", "Energies are from the valence-band top, and states are counted down to −12 eV, or −17 for Cd 4d. A shell may have gaps between its marks, so its centre is a mean and needn't be a level. Weight in a distant band can pull a mark far out, and the centre too.", "The shares of the highest filled and the lowest empty state are means over any states that are degenerate with them. Those within 0.3 eV can differ, since a flatter band nearby can outweigh that state.", "The remaining notes are on the crystal's structure and ground state.", "The gap of an oxide of Zn, Cd, In or tetravalent Sn in r²SCAN+rVV10 is often half the real one."], "caution": "Some of these results are doubtful; see the notes after them.", "structure": {"cell": {"a": 11.684, "b": 3.547, "c": 4.276, "beta": 115.49}, "sites": [["Cd", "4i", 0.1027, 0, 0.2986], ["O", "4i", 0.3071, 0, 0.3416], ["H", "4i", 0.3209, 0, 0.1347]], "relaxed_in": "r²SCAN+rVV10", "starting_structure": "a calculated one from the Alexandria database"}, "values": {"filled_shells": {"Cd 4d": {"electrons_per_atom": 10.0, "centre_eV": -8.14, "lower_mark_eV": -8.9, "upper_mark_eV": -7.0}, "O 2p": {"electrons_per_atom": 5.2, "centre_eV": -4.81, "lower_mark_eV": -8.7, "upper_mark_eV": -2.7}, "H 1s": {"electrons_per_atom": 0.3, "centre_eV": -7.47, "lower_mark_eV": -9.1, "upper_mark_eV": -4.5}}, "shares_within_0.3_eV_of_the_valence_band_top_percent": {"O 2p": 15, "Cd 4d": 2, "H 1s": 1, "the rest": 83}, "shares_within_0.3_eV_of_the_conduction_band_bottom_percent": {"H 1s": 20, "O 2p": 9, "the rest": 71}, "shares_of_the_highest_filled_state_percent": {"O 2p": 14, "Cd 4d": 2, "H 1s": 1, "the rest": 84}, "shares_of_the_lowest_empty_state_percent": {"H 1s": 21, "O 2p": 9, "the rest": 71}}, "ground_state": {"method": "r²SCAN+rVV10", "program": "our DFT code", "energy_above_hull_meV_per_atom": 72, "magnetic_order": "none"}, "notes_on_the_results": {"notes": ["The rest of the states lies in shells that aren't named, such as most elements' outer s, or in no orbital, as between the atoms. At the valence-band top and conduction-band bottom it is so large that the named shells are a poor description. Most metals' empty p shells aren't projected on, so their neighbours' counts and shares take in part of that weight."]}, "run_times": {"this_property": ["Our DFT code, r²SCAN+rVV10 single point with density of states (6 atoms, 567 k-points, 4,046-point k-mesh for the density of states): 17 s on 16 vCPUs (Intel Xeon)."]}}